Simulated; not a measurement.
{"formula": "Y2Ni9In", "space_group": "Cmmm", "property": "relaxed structure and formation energy", "method": {"name": "r²SCAN", "program": "dft", "known_error": "On magnetic metals in our tests, it missed measured formation enthalpies by 0.08 eV per atom and volumes by 2% on average. Its competing phases and elements may have used any of our builds. Put on one zero, their energies agreed within 0.13 meV per atom in nine of ten, but about one magnetic run in fifty ended in another state."}, "notes": ["A learned potential took the relaxation's first steps, and DFT finished it. No distortion of lower symmetry was looked for, except any that an order of spins or orbitals brings, so the crystal may be unstable against one.", "The hull is built from a list of measured and predicted phases of these elements, in the same method. Most of those were relaxed by a learned potential and then loosely by DFT, which in a few left the potential's cell as it was.", "In our tests the cohesive energies of 22 transition metals missed by 0.4 eV per atom on average, and a compound carries its elements' errors in proportion.", "The states at the Fermi level are averaged over about 0.1 eV.", "A label such as Ni1 counts that element's sites, in the structure's order.", "The formation energy is relative to hcp Y (ferromagnetic in r²SCAN, unlike the real metal; the moments lower that metal by about 40 meV per Y atom), ferromagnetic fcc Ni and tetragonal In.", "Our list of phases has no other structure of this formula, so none was compared."], "caution": "Some of these results are doubtful; see the notes after them.", "values": {"formation_energy_eV_per_atom": -0.284, "energy_above_hull_meV_per_atom": 43, "cohesive_energy_eV_per_atom": 4.66, "band_gap_eV": 0.0, "states_at_fermi_level_per_eV_per_atom": 0.72, "unenhanced_sommerfeld_coefficient_mJ_per_K2_per_mol_of_atoms": 1.7, "density_g_per_cm3": 8.03, "volume_Å3_per_atom": 14.15, "magnetic_order": "ferromagnetic", "kind_of_order_is_decided_in_this_method": true, "net_moment_μB_per_formula_unit": 1.96, "dimensions_of_bonding": 3, "is_polar": false, "nearest_neighbours_Å": {"Ni–Ni": 2.38, "Ni–In": 2.5, "Y–Ni": 2.79}, "neighbours": {"Y": "16 Ni at 2.79 to 3.33 Å, 2 In at 3.27 Å and 1 Y at 3.63 Å", "Ni1": "8 Ni (4 at 2.50 and 4 at 2.52 Å) and 4 Y at 3.02 Å [icosahedron]", "Ni2": "8 Ni (4 at 2.38, 2 at 2.42 and 2 at 2.50 Å) and 4 Y at 3.09 Å [icosahedron]", "Ni3": "6 Ni (2 at 2.42 and 4 at 2.46 Å), 2 In at 2.50 Å and 4 Y at 3.33 Å [distorted icosahedron]", "Ni4": "7 Ni at 2.38 to 2.70 Å, 1 In at 2.59 Å and 3 Y (1 at 2.79 and 2 at 2.89 Å)", "In": "8 Ni (4 at 2.50 and 4 at 2.59 Å) and 4 Y at 3.27 Å"}, "lowest_mixture_of_other_formulas": [{"formula": "YNi5", "space_group": "P6/mmm", "share_of_atoms": 0.5, "formation_energy_eV_per_atom": -0.292, "structure_is_from": "the Materials Project"}, {"formula": "YNi4In", "space_group": "F-43m", "share_of_atoms": 0.5, "formation_energy_eV_per_atom": -0.362, "structure_is_by_analogy": true}], "energy_above_that_mixture_meV_per_atom": 43}, "structure": {"cell": {"a": 4.836, "b": 8.744, "c": 8.028}, "sites": [["Y", "4k", 0, 0, 0.2264], ["Ni", "2b", 0.5, 0, 0], ["Ni", "4e", 0.25, 0.25, 0], ["Ni", "4f", 0.25, 0.25, 0.5], ["Ni", "8n", 0, 0.3188, 0.244], ["In", "2c", 0.5, 0, 0.5]], "relaxed_in": "r²SCAN", "before_relaxation": {"source": "a guess, made by putting other elements into a structure that a learned potential had relaxed, and scaling its cell", "space_group": "Cmmm", "cell": {"a": 4.973, "b": 8.524, "c": 8.062}, "sites": [["Y", "4k", 0, 0, 0.2372], ["Ni", "2b", 0.5, 0, 0], ["Ni", "4e", 0.25, 0.25, 0], ["Ni", "4f", 0.25, 0.25, 0.5], ["Ni", "8n", 0, 0.3319, 0.2485], ["In", "2c", 0.5, 0, 0.5]]}}, "notes_on_the_results": {"notes": ["DFT often gives a metal weak moments that the real one lacks, so this one's may not be real."]}, "run_times": {"relaxation_and_ground_state": ["The learned potential PET-OMat, first guess at the structure, which DFT may not use (12 atoms): 10 s on 4 vCPUs (AMD EPYC).", "r²SCAN single point, 3 runs (12 atoms): from 18 s (320 k-points, light settings) to 33 s (480 k-points) on 4 vCPUs, summing to 72 s.", "r²SCAN single point, 13 runs (spin-polarised): from 10 s (12 atoms, 320 k-points, light settings) to 50 s (24 atoms, 160 k-points, light settings) on 16 vCPUs, summing to 5.3 min.", "r²SCAN relaxation, 4 runs: from 12 s (12 atoms, 256 k-points, 5 steps) to 73 s (24 atoms, 240 k-points, spin-polarised, 4 steps) on 16 vCPUs (AMD EPYC), summing to 2.3 min.", "r²SCAN single point with band energies (12 atoms, 480 k-points, bands at 233 k-points, spin-polarised): 45 s on 16 vCPUs (AMD EPYC).", "Together these used 2.3 vCPU-hours."]}}